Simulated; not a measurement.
{"formula": "CaCoSn2", "space_group": "Cmcm", "property": "orbital make-up of the electronic states", "method": {"name": "r²SCAN, with Löwdin's projections of the states", "program": "our DFT code", "known_error": "In our tests on 61 crystals, our DFT code and VASP agreed within 0.05 eV on a centre and 1 point on a share nine times in ten, but another choice of orbitals often changes a share by 10 to 60% of itself, and typically moves a centre by 0.1 eV, or by 0.3 for an early metal's d and 0.7 for a metal's p."}, "notes": ["Our DFT code projects the states on free atoms' orbitals, made orthogonal by Löwdin's method, and our own script averages over energy, so counts and shares are approximate.", "A shell's centre is the mean energy of the middle 80% of its filled states, over all its element's atoms, and its marks are the means around their 10% and 90% points. Its count includes its share of the bonds, so a formally empty shell has one too.", "Energies are from the Fermi level, and states are counted down to −12 eV, or −17 for Sn 5s and Sn 5p. A shell may have gaps between its marks, so its centre is a mean and needn't be a level. Weight in a distant band can pull a mark far out, and the centre too.", "Densities of states are of both spins, and are converged to about 5%, except beside narrow peaks and in dips. Those at the Fermi level are averaged over about 0.1 eV, so beside a steep edge they take in its tail.", "The rest of the states lies in shells that aren't named, such as most elements' outer s, or in no orbital, as between the atoms. Most metals' empty p shells aren't projected on, so their neighbours' counts and shares take in part of that weight.", "The empty d shell of Ca is projected on for the shares, and not for the counts.", "The d shell of Ca is wide enough to take in part of the neighbours' states, so its weight at the Fermi level can be too high.", "These states are calculated without spin–orbit coupling, which would split Sn 5p.", "The remaining notes are on the crystal's structure and ground state.", "r²SCAN puts the magnetic metals Cr, Fe and Co too low in energy beside many of their compounds, so one that has been made can seem unstable, most of all where that element is among its competing phases."], "caution": "The crystal's structure or ground state is in some doubt; see the notes after the results.", "structure": {"cell": {"a": 4.197, "b": 11.048, "c": 7.338}, "sites": [["Ca", "4c", 0, 0.0615, 0.25], ["Co", "4c", 0, 0.7871, 0.25], ["Sn", "8f", 0, 0.3491, 0.049]], "relaxed_in": "r²SCAN", "starting_structure": "a calculated one from the Alexandria database"}, "values": {"filled_shells": {"Co 3d": {"electrons_per_atom": 8.1, "centre_eV": -1.41, "lower_mark_eV": -2.8, "upper_mark_eV": -0.5}, "Sn 5s": {"electrons_per_atom": 1.5, "centre_eV": -7.57, "lower_mark_eV": -10.0, "upper_mark_eV": -2.9}, "Sn 5p": {"electrons_per_atom": 3.1, "centre_eV": -3.06, "lower_mark_eV": -6.9, "upper_mark_eV": -0.8}}, "states_at_the_fermi_level_per_eV_per_atom": 0.4, "mean_states_per_eV_per_atom_in_ranges_from_the_fermi_level": {"−1.5 to 0 eV": 1.12, "−0.3 to 0 eV": 0.54, "0 to 0.3 eV": 0.42, "0 to 1.5 eV": 0.41}, "shares_at_the_fermi_level_percent": {"Co 3d": 47, "Sn 5p": 29, "Ca 3d": 14, "Sn 5s": 3, "the rest": 7}, "states_at_the_fermi_level_per_eV_per_atom_of_its_element": {"Ca 3d": 0.22, "Co 3d": 0.75, "Sn 5s": 0.023, "Sn 5p": 0.24}}, "ground_state": {"method": "r²SCAN", "program": "our DFT code", "energy_above_hull_meV_per_atom": 105, "magnetic_order": "antiferromagnetic"}, "notes_on_the_results": {"notes": ["Within 1.5 eV of the Fermi level the density of states, per eV and atom and averaged over about 0.1 eV, is highest (1.93) at −1.00 eV. It stays above half of that from −2.03 to −0.83 eV, which reaches beyond those 1.5 eV. Within 1.5 eV of the Fermi level it is lowest (0.36) at +0.65 eV.", "The remaining notes are on the crystal's structure and ground state.", "Only some starts reach its moments, and DFT often gives such a metal moments that the real one lacks, so this one's may not be real."]}, "run_times": {"this_property": ["Our DFT code, r²SCAN single point with density of states, 2 runs (16 atoms, 180 k-points, 864-point k-mesh for the density of states, spin-polarised): 2.5 min each on 16 vCPUs (AMD EPYC).", "Of these, the runs added for the analysis of the shells (methods run: r²SCAN) used 39 vCPU-minutes.", "Of these, the runs added for the analysis of the Fermi level (methods run: r²SCAN) used 40 vCPU-minutes.", "A calculation may also rest on runs that weren't added for it."]}}